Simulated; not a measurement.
{"formula": "Ti3V2W(PO4)6", "space_group": "R3", "property": "dielectric response", "method": {"name": "r²SCAN+U (U = 1.4 eV on Ti, 1 eV on V and 3 eV on W) finite displacements for the vibrations and the Born charges, by forces and Berry phases, and HSE06 perturbation theory for the electronic permittivity, at 0 K, in its magnetic order", "program": "dft", "known_error": "In our tests of this method on magnetic insulators in which HSE06 gave a value, most of them with a U, the electronic permittivity was typically 5% from the measured one (12 crystals, whose mean errors reached 10%), and the static one typically 7% (15, many measured at room temperature, whose mean errors reached 21%), but no tested crystal had a moment on a 4d or 5d metal."}, "notes": ["Perturbation theory here doesn't take r²SCAN with spin, so the electronic permittivity is HSE06's, on the same structure.", "The indices and the reflectance, at normal incidence, hold well below the gap and above the vibrations, and the polarisability is by Clausius and Mossotti's relation. A single permittivity is a mean over directions, and the single index and the reflectance follow from the mean electronic permittivity. The principal indices are listed lowest first, and the birefringence is their spread.", "Tensors have x along a and y in the plane of a and b, and a Born tensor is that of the atom at its site's listed position, with a row for each direction of the field. An element's sites are numbered in the structure's order.", "The listed frequencies are harmonic, at Γ and transverse, with each degenerate set given once. Stability away from Γ wasn't calculated.", "The static permittivity is for a cell that keeps its shape, so it leaves out any part from a piezoelectric strain.", "The values leave out spin–orbit coupling.", "The remaining notes are on the crystal's structure and ground state.", "The gap in r²SCAN+U may be too narrow, but a U on Mo or W can also open a gap in a crystal that is really a metal.", "The magnetic orders were compared without spin–orbit coupling, which is strong on W, and can change which is lowest.", "r²SCAN+U can choose the wrong magnetic order, or give one to a crystal that really has none."], "caution": "Some of these results are doubtful; see the notes after them.", "values": {"static_permittivity": 9.21, "electronic_permittivity": 3.68, "ionic_permittivity": 5.53, "refractive_index": 1.92, "principal_refractive_indices": [1.839, 1.839, 2.07], "birefringence": 0.23, "reflectance_below_the_gap": 0.099, "electronic_polarisability_Å3_per_formula_unit": 50.6, "static_permittivity_tensor": [[9.23, 0, 0], [0, 9.23, 0], [0, 0, 9.19]], "electronic_permittivity_tensor": [[3.38, 0, 0], [0, 3.38, 0], [0, 0, 4.28]], "born_charges_e": [{"site": "Ti1", "mean": 4.06, "tensor": [[4.06, -0.11, 0], [0.11, 4.06, 0], [0, 0, 4.08]]}, {"site": "Ti2", "mean": 5.69, "tensor": [[5.53, 0.35, 0], [-0.35, 5.53, 0], [0, 0, 6.01]]}, {"site": "Ti3", "mean": 5.61, "tensor": [[5.48, 0.16, 0], [-0.16, 5.48, 0], [0, 0, 5.87]]}, {"site": "V1", "mean": 2.09, "tensor": [[1.83, 0.16, 0], [-0.16, 1.83, 0], [0, 0, 2.63]]}, {"site": "V2", "mean": 2.32, "tensor": [[2.03, -0.08, 0], [0.08, 2.03, 0], [0, 0, 2.91]]}, {"site": "W", "mean": 3.32, "tensor": [[3.27, -0.14, 0], [0.14, 3.27, 0], [0, 0, 3.43]]}, {"site": "P1", "mean": 4.21, "tensor": [[4.6, -0.47, -0.45], [-0.27, 4.63, 0.14], [0.62, 0.55, 3.41]]}, {"site": "P2", "mean": 4.21, "tensor": [[4.26, 0.04, -0.07], [0.28, 4.9, -0.56], [-0.8, 0.21, 3.48]]}, {"site": "O1", "mean": -2.18, "tensor": [[-1.37, 0.83, 0.19], [0.96, -3.27, -0.33], [0.33, -0.61, -1.89]]}, {"site": "O2", "mean": -2.13, "tensor": [[-1.7, 0.98, 0.88], [1.06, -2.56, -1.41], [0.62, -1.2, -2.13]]}, {"site": "O3", "mean": -1.9, "tensor": [[-1.79, 1.19, -0.1], [1.0, -2.38, -0.04], [-0.27, 0.5, -1.52]]}, {"site": "O4", "mean": -1.73, "tensor": [[-1.25, -0.43, -0.46], [-0.57, -1.99, -0.89], [-0.28, -0.66, -1.95]]}, {"site": "O5", "mean": -1.88, "tensor": [[-2.49, -0.02, 1.14], [-0.1, -1.16, 0.04], [0.73, 0.15, -1.99]]}, {"site": "O6", "mean": -2.14, "tensor": [[-1.51, -0.95, 0.82], [-0.93, -2.8, 1.53], [0.79, 1.23, -2.12]]}, {"site": "O7", "mean": -2.01, "tensor": [[-1.43, -0.68, 0.06], [-0.83, -2.89, -0.13], [-0.32, -0.51, -1.72]]}, {"site": "O8", "mean": -2.16, "tensor": [[-3.52, 0.35, -0.32], [0.47, -1.07, 0.02], [-0.59, 0.01, -1.88]]}], "infrared_active_frequencies_cm-1": [97, 106, 107, 111, 143, 145, 154, 159, 163, 175, 183, 191, 202, 215, 216, 224, 227, 246, 247, 250, 256, 261, 273, 284, 288, 294, 309, 318, 336, 337, 367, 371, 373, 385, 392, 427, 438, 442, 451, 470, 474, 484, 533, 539, 547, 551, 557, 558, 569, 573, 642, 665, 671, 696, 942, 955, 964, 985, 991, 995, 1020, 1030, 1033, 1051, 1092, 1095, 1131, 1162, 1163, 1205], "permittivity_that_each_adds": [0.01, 0.02, 0.12, 0.0, 0.0, 0.08, 0.12, 0.0, 0.0, 0.04, 0.01, 0.04, 0.07, 0.03, 0.0, 0.29, 0.07, 0.0, 0.01, 0.03, 0.18, 0.0, 0.04, 0.04, 0.01, 0.17, 0.0, 0.24, 0.23, 0.32, 1.1, 0.06, 0.03, 0.35, 0.62, 0.0, 0.0, 0.05, 0.0, 0.0, 0.0, 0.01, 0.0, 0.01, 0.0, 0.0, 0.0, 0.02, 0.01, 0.0, 0.11, 0.0, 0.0, 0.0, 0.38, 0.11, 0.06, 0.1, 0.09, 0.0, 0.02, 0.0, 0.02, 0.0, 0.08, 0.01, 0.06, 0.03, 0.0, 0.02], "other_optical_frequencies_cm-1": [], "highest_polar_longitudinal_frequency_cm-1": 1224}, "structure": {"cell": {"a": 8.655, "c": 20.748}, "sites": [["Ti", "3a", 0, 0, 0], ["Ti", "3a", 0, 0, 0.2114], ["Ti", "3a", 0, 0, 0.5043], ["V", "3a", 0, 0, 0.3569], ["V", "3a", 0, 0, 0.8604], ["W", "3a", 0, 0, 0.7202], ["P", "9b", 0.0074, 0.7104, 0.1074], ["P", "9b", 0.0389, 0.3685, 0.2753], ["O", "9b", 0.0086, 0.1758, 0.2774], ["O", "9b", 0.0254, 0.8278, 0.1656], ["O", "9b", 0.0218, 0.8266, 0.7876], ["O", "9b", 0.1308, 0.4543, 0.3373], ["O", "9b", 0.1313, 0.6675, 0.7121], ["O", "9b", 0.1527, 0.4742, 0.2167], ["O", "9b", 0.1654, 0.4771, 0.5995], ["O", "9b", 0.1713, 0.6835, 0.1027]], "relaxed_in": "r²SCAN+U (U = 1.4 eV on Ti, 1 eV on V and 3 eV on W)", "starting_structure": "a calculated one from the Materials Project"}, "ground_state": {"method": "r²SCAN+U", "program": "dft", "energy_above_hull_meV_per_atom": 27, "magnetic_order": "ferrimagnetic", "kind_of_order_is_decided_in_this_method": false}, "notes_on_the_results": {"notes": ["Of the 5.53 that the ions add to the mean permittivity, 1.10 comes from the vibration at 367 cm⁻¹ (kinetic energy 61% O and 35% Ti) and 0.62 from that at 392 cm⁻¹ (49% Ti and 38% O). The lowest vibration that adds 0.1 or more is at 107 cm⁻¹ (80% O and 15% P), and adds 0.12. The polar vibrations' mean frequency, weighted by what each adds and taken over inverse squares, is 297 cm⁻¹. That leaves out those under 107 cm⁻¹, which together add only 0.03.", "The lowest optical vibration's kinetic energy is 62% O and 23% W, and the highest one's 66% O and 34% P.", "Where the gap without exact exchange is narrow or closed, as it is here, HSE06's electronic permittivity can be far off.", "For comparison, the crystal was relaxed again and calculated wholly in PBEsol, with a U of 4 eV on Ti, 2.4 eV on V and 6.2 eV on W. Its volume there is 0.4% larger. Its gap on the k-mesh is then 1.40 eV. That gives a mean electronic permittivity of 3.69 and a static one of 9.27, with the lowest vibration at 95 cm⁻¹. That relaxation, and any run in PBEsol with phonons or Berry phases, count in this record's times, but not in its values.", "The remaining notes are on the crystal's structure and ground state.", "The lowest calculated mixture of competing phases rests on the fitted energy of W, with which that metal's compounds are usually off by 0.1 eV for each of its atoms, and seldom by over 0.3. Alloys and other metal-rich compounds of W are left out in r²SCAN+U, and one of them might lower the mixture.", "The magnetic order is undecided, since the lowest states are too close to rank with confidence."]}, "run_times": {"this_property": ["r²SCAN+U finite-difference Γ-point phonons with their ground state (36 atoms, 4×4×4 k-mesh, spin-polarised): 64 min on 16 vCPUs (Intel Xeon).", "r²SCAN+U single point with Berry-phase polarisation, 73 runs (36 atoms, 5×5×5 k-mesh, spin-polarised): 56 s to 5.2 min each on 16 vCPUs (Intel Xeon), summing to 3.4 h.", "HSE06 single point (36 atoms, 3×3×3 k-mesh, spin-polarised): 8.4 min on 16 vCPUs (Intel Xeon).", "HSE06 DFPT permittivity and Born charges with their ground state (36 atoms, 3×3×3 k-mesh, further k-points of its own for the field's response, spin-polarised): 11 min on 32 vCPUs (Intel Xeon).", "PBEsol+U single point, 2 runs (36 atoms, 3×3×3 k-mesh, spin-polarised): 45 to 46 s each on 4 vCPUs (Intel Xeon).", "PBEsol+U single point (36 atoms, 98 k-points, spin-polarised): 26 s on 16 vCPUs (Intel Xeon).", "PBEsol+U search for the lowest filling of the orbitals (36 atoms, 9 k-points, spin-polarised, light settings): 1.8 min on 4 vCPUs (Intel Xeon).", "PBEsol+U relaxation (36 atoms, 3×3×3 k-mesh, spin-polarised, 9 steps): 45 s on 16 vCPUs (Intel Xeon).", "PBEsol+U single point with band energies, 2 runs (36 atoms, 98 k-points, spin-polarised): 62 s (bands at 45 k-points) and 92 s (bands at 52 k-points) on 16 vCPUs (Intel Xeon).", "PBEsol+U DFPT Γ-point phonons, permittivity and Born charges with their ground state (36 atoms, 4×4×4 k-mesh, further k-points of its own for the field's response, spin-polarised): 28 min on 16 vCPUs (Intel Xeon).", "Together these used 89 vCPU-hours."]}}